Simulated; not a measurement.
{"material": "amorphous SiO₂/largely crystalline HfO₂ with an oxide layer of 50% Li and 50% Sr", "family": "dipole layers between amorphous silica and largely crystalline hafnia", "design": {"dopant": "Sr", "codopant": "Li", "share": 50}, "added_cations_1e14_per_cm2": {"Li": 3.63, "Sr": 3.63}, "method": "Learned potentials made this structure. NEP89 quenched the two films, and PET-MAD relaxed them, and then, with every mass set to 25 u, melted the middle of the stack at 5000 K, held it at 3200 K for 4.5 ps, cooled it to 1400 K in 9 ps and then to 100 K, and relaxed it. r²SCAN at 500 eV (PAW, Γ point, dipole correction) then relaxed it for up to 12 steps, towards 0.12 eV/Å. Atoms tagged 0 stayed where the potentials put them, and those tagged 2 moved as one body. The undoped stacks' and crystalline oxides' values were calculated beforehand in the DFT code, with the same PAW files. A threshold shift is the vacuum step of a blank, which is the same stack with a layer of HfO₂, less this stack's.", "check_against_measurements": "This method missed its check: for six elements, differences between mean shifts were 0.32 V off, where 0.25 was allowed and predicting no change gives 0.44. That supports a large change's direction, and not its size. The other quantities are unchecked. No measured shift was compared for Li. Measured with Sr alone, in other stacks: the most negative of five caps of unknown dose (Kirsch et al., Applied Physics Letters, 2008), whose shifts were 0.25 to 0.6 V in size (Sivasubramani et al., VLSI Symposium 2007).", "limits": "There is no silicon channel, gate metal or fixed charge, and the layer was put at the interface by hand. The potentials have no explicit long-range electrostatics. PET-MAD's energies favour large dipoles more than r²SCAN's do, so it probably exaggerates differences between layers. The slab's free faces can set its gap. The melt's height is fixed by an assumed volume for each oxide, which the added thickness mostly repeats.", "note": "This is one small glass. Its step scatters from glass to glass by 0.6 to 1.2 V, depending on the layer, so only the mean of many is a prediction. A state's shares are as the DFT code divides it among the atoms, and another division would give other shares.", "zero_of_the_shifts": "The blank only adds HfO₂ to HfO₂, which should shift nothing, yet its vacuum step lies 0.26 ± 0.05 V from that of the stack with no layer, for an unknown cause. So the zero of these shifts is unsure by about that much, and those from the blank were mostly more negative than the measured ones.", "threshold_shift_of_all_cells_V": {"mean": -0.884, "standard_error": 0.082, "cells": 128, "mean_from_the_stack_with_no_layer": -0.619}, "r2SCAN": {"vacuum_step_hafnia_less_silica_eV": -0.767, "slab_gap_eV": 4.122, "highest_filled_state_shares": {"Si": 0.0, "O": 0.92, "Hf": 0.04, "Sr": 0.01, "Li": 0.02}, "lowest_empty_state_shares": {"Si": 0.0, "O": 0.4, "Hf": 0.6, "Sr": 0.0, "Li": 0.0}, "threshold_shift_V": -0.474, "largest_force_left_eV_per_angstrom": 0.119, "dopants": {"Li": {"effective_coordination_number": 2.99, "oxygen_bond_angstrom": 1.946, "share_of_its_oxygens_on_Si": 0.6, "share_of_its_oxygens_on_Hf": 0.5}, "Sr": {"effective_coordination_number": 5.0, "oxygen_bond_angstrom": 2.552, "share_of_its_oxygens_on_Si": 0.62, "share_of_its_oxygens_on_Hf": 0.5}}, "Si_O_Si_bridges": 42, "oxygens_on_one_Si": 12, "O_O_bonds": 0}, "structure_from_the_learned_potentials": {"cell_angstrom": [10.5, 10.5, 28.0], "elements": "Si Si O O O O Si Si O Si Si Si O O Si O O O O O Si Si Si O Si Si O O Si Si O Si O O O O O Si Si O O O O O O O O O O O Si O Si O O O Si O O O Si O O O O O O O O Si Si O O O O O Hf Hf Hf O O O Hf O O O O O Hf O Hf O Hf O O O O Hf O O Hf O Hf Hf Hf O O Hf Hf O Hf O O O O O Hf O O O O O Hf Hf Hf O Hf O Hf O O O O O O Hf O O O O O Hf O Hf O O Sr Li Li O Li Li O O O Sr Sr Sr", "tags": "11101110100010000010101010011111000100001110011001001010010111100110010111211111121212222121212112221222111211222212111221212112221111222222112111111111111111", "positions_angstrom": [[2.755, 1.168, 14.579], [8.1, 1.138, 9.063], [1.514, 5.944, 9.548], [2.651, 1.291, 7.068], [4.576, 6.415, 12.364], [7.508, 7.797, 9.942], [5.909, 6.371, 13.247], [8.625, 1.405, 5.958], [3.96, 2.248, 18.011], [2.862, 2.906, 6.998], [1.826, 6.92, 8.351], [10.411, 3.842, 5.908], [2.859, 5.963, 15.456], [6.499, 3.457, 7.231], [7.624, 4.631, 7.275], [4.256, 3.054, 6.076], [7.015, 5.874, 6.452], [8.949, 10.359, 5.536], [7.161, 7.141, 12.485], [7.37, 8.236, 5.41], [10.243, 1.804, 11.158], [3.783, 0.12, 7.105], [3.85, 3.664, 9.932], [3.461, 9.398, 6.074], [7.92, 6.662, 11.108], [7.291, 8.768, 8.616], [8.755, 1.414, 7.601], [1.312, 0.754, 17.373], [7.226, 4.078, 14.823], [6.967, 4.08, 9.895], [1.28, 1.444, 10.779], [3.294, 6.406, 11.344], [2.096, 7.242, 5.205], [6.136, 8.044, 7.726], [7.091, 1.838, 5.472], [1.943, 6.786, 12.133], [9.135, 4.276, 6.821], [0.604, 6.722, 5.692], [6.324, 7.329, 6.262], [3.176, 3.6, 8.456], [2.888, 1.35, 12.949], [2.013, 2.441, 15.305], [7.345, 2.45, 9.818], [7.843, 4.937, 8.839], [9.776, 2.42, 5.326], [7.298, 5.058, 11.146], [1.656, 8.462, 9.073], [1.421, 3.504, 6.491], [3.222, 7.095, 7.528], [9.8, 1.299, 12.616], [3.409, 7.758, 6.049], [8.639, 8.682, 7.657], [5.876, 1.219, 15.372], [4.869, 7.239, 5.541], [3.742, 7.638, 10.284], [10.0, 7.893, 5.427], [8.78, 8.806, 6.008], [3.004, 10.052, 11.0], [7.026, 10.352, 8.864], [5.395, 4.053, 9.686], [2.742, 1.132, 11.356], [6.216, 0.508, 16.854], [3.781, 2.181, 10.635], [5.224, 0.85, 6.881], [3.758, 9.966, 8.566], [10.013, 3.384, 10.98], [3.299, 4.81, 10.903], [0.204, 5.249, 5.072], [0.657, 6.54, 7.309], [3.063, 9.03, 9.719], [5.748, 2.313, 6.359], [9.268, 0.862, 10.134], [7.783, 5.204, 15.838], [6.093, 2.659, 19.262], [7.902, 2.532, 22.923], [8.481, 3.444, 14.022], [7.217, 6.048, 17.567], [4.739, 4.207, 18.663], [4.909, 8.065, 18.896], [8.692, 7.477, 17.546], [9.02, 2.338, 18.935], [2.652, 6.037, 22.917], [10.262, 7.907, 18.806], [10.344, 2.535, 22.866], [0.235, 6.198, 15.189], [7.904, 6.031, 22.918], [2.646, 9.536, 22.921], [10.298, 7.788, 20.909], [9.049, 7.784, 22.496], [8.319, 8.895, 15.379], [6.462, 9.532, 21.396], [0.457, 4.024, 17.059], [9.05, 0.781, 22.498], [3.386, 7.269, 17.942], [7.575, 4.279, 21.106], [6.072, 7.861, 17.252], [6.31, 9.616, 19.259], [3.796, 0.783, 22.496], [5.048, 0.782, 20.911], [7.577, 0.78, 21.11], [1.393, 5.885, 16.804], [5.049, 7.781, 20.909], [3.796, 7.785, 22.493], [3.798, 4.284, 22.498], [10.15, 0.734, 18.713], [9.102, 0.519, 16.971], [6.23, 4.84, 13.736], [1.213, 6.037, 21.39], [2.318, 9.45, 17.25], [5.876, 6.081, 19.281], [6.462, 6.031, 21.395], [7.576, 7.784, 21.108], [5.048, 4.283, 20.913], [10.3, 0.783, 20.91], [3.492, 8.682, 15.802], [10.345, 6.036, 22.863], [4.431, 6.942, 16.072], [6.612, 0.471, 14.166], [1.099, 2.533, 19.245], [2.326, 7.788, 21.102], [2.327, 0.787, 21.104], [3.854, 9.873, 18.507], [6.461, 2.529, 21.396], [2.078, 2.706, 17.393], [1.21, 9.537, 21.391], [8.372, 5.104, 18.753], [7.857, 9.468, 17.142], [10.34, 9.537, 22.865], [1.213, 2.536, 21.393], [2.651, 2.536, 22.922], [4.254, 1.113, 15.212], [1.104, 9.441, 19.226], [0.919, 7.977, 17.058], [9.021, 9.529, 18.956], [5.087, 9.532, 22.863], [9.049, 4.281, 22.493], [5.093, 2.532, 22.87], [5.095, 6.036, 22.869], [7.898, 9.533, 22.929], [2.327, 4.286, 21.106], [2.872, 4.531, 17.977], [9.968, 4.024, 18.87], [10.299, 4.282, 20.908], [5.304, 0.878, 18.714], [1.801, 10.388, 14.884], [5.694, 7.306, 14.54], [10.108, 1.239, 14.997], [0.017, 4.82, 9.84], [6.905, 8.993, 14.219], [5.367, 5.147, 17.013], [0.662, 7.168, 10.741], [9.159, 7.189, 15.598], [9.494, 6.508, 11.28], [6.347, 2.804, 15.41], [0.636, 6.026, 19.016], [1.732, 7.986, 14.188], [10.302, 4.892, 13.069], [7.463, 1.906, 12.484]]}, "structure_after_r2SCAN": {"cell_angstrom": [10.5, 10.5, 28.0], "elements": "Si Si O O O O Si Si O Si Si Si O O Si O O O O O Si Si Si O Si Si O O Si Si O Si O O O O O Si Si O O O O O O O O O O O Si O Si O O O Si O O O Si O O O O O O O O Si Si O O O O O Hf Hf Hf O O O Hf O O O O O Hf O Hf O Hf O O O O Hf O O Hf O Hf Hf Hf O O Hf Hf O Hf O O O O O Hf O O O O O Hf Hf Hf O Hf O Hf O O O O O O Hf O O O O O Hf O Hf O O Sr Li Li O Li Li O O O Sr Sr Sr", "tags": "11101110100010000010101010011111000100001110011001001010010111100110010111211111121212222121212112221222111211222212111221212112221111222222112111111111111111", "positions_angstrom": [[2.557, 1.712, 14.495], [8.082, 1.14, 9.064], [1.519, 5.934, 9.54], [2.651, 1.291, 7.068], [4.715, 6.483, 12.414], [7.56, 7.759, 9.892], [6.059, 6.699, 13.278], [8.625, 1.405, 5.958], [3.714, 2.868, 17.839], [2.862, 2.906, 6.998], [1.826, 6.92, 8.351], [10.411, 3.842, 5.908], [2.86, 6.557, 15.303], [6.499, 3.457, 7.231], [7.624, 4.631, 7.275], [4.256, 3.054, 6.076], [7.015, 5.874, 6.452], [8.949, 10.359, 5.536], [7.288, 7.3, 12.396], [7.37, 8.236, 5.41], [10.14, 1.83, 11.138], [3.783, 0.12, 7.105], [3.848, 3.738, 9.922], [3.461, 9.398, 6.074], [7.992, 6.653, 11.072], [7.291, 8.768, 8.616], [8.755, 1.414, 7.601], [0.979, 1.47, 17.228], [7.381, 4.434, 15.095], [6.962, 4.088, 9.874], [1.186, 1.578, 10.683], [3.416, 6.496, 11.414], [2.096, 7.242, 5.205], [6.136, 8.044, 7.726], [7.091, 1.838, 5.472], [2.048, 6.87, 12.178], [9.135, 4.276, 6.821], [0.604, 6.722, 5.692], [6.324, 7.329, 6.262], [3.176, 3.6, 8.456], [2.648, 1.534, 12.879], [1.764, 3.034, 15.052], [7.326, 2.462, 9.791], [7.843, 4.937, 8.839], [9.776, 2.42, 5.326], [7.273, 5.061, 11.154], [1.672, 8.456, 9.093], [1.421, 3.504, 6.491], [3.222, 7.095, 7.528], [9.713, 1.31, 12.596], [3.409, 7.758, 6.049], [8.639, 8.682, 7.657], [5.685, 1.768, 15.258], [4.869, 7.239, 5.541], [3.796, 7.75, 10.356], [10.0, 7.893, 5.427], [8.78, 8.806, 6.008], [2.893, 10.154, 10.99], [7.026, 10.352, 8.864], [5.396, 4.071, 9.65], [2.627, 1.255, 11.289], [5.92, 1.002, 16.716], [3.722, 2.268, 10.633], [5.224, 0.85, 6.881], [3.758, 9.966, 8.566], [9.777, 3.388, 11.028], [3.39, 4.923, 10.905], [0.204, 5.249, 5.072], [0.657, 6.54, 7.309], [3.049, 9.081, 9.74], [5.748, 2.313, 6.359], [9.267, 0.848, 10.092], [7.901, 5.359, 16.313], [5.893, 3.323, 19.065], [7.72, 3.24, 22.751], [8.649, 3.767, 14.328], [7.181, 6.751, 17.559], [4.612, 4.882, 18.487], [4.707, 8.731, 18.721], [8.556, 8.232, 17.255], [8.826, 3.217, 18.849], [2.47, 6.745, 22.745], [10.043, 8.548, 18.665], [10.162, 3.243, 22.694], [0.283, 6.964, 15.078], [7.722, 6.739, 22.746], [2.464, 10.244, 22.749], [10.116, 8.496, 20.737], [8.867, 8.492, 22.324], [8.352, 9.846, 15.278], [6.28, 10.24, 21.224], [0.376, 4.832, 16.902], [8.868, 1.489, 22.326], [3.274, 7.762, 17.787], [7.393, 4.987, 20.934], [5.966, 8.502, 17.136], [6.11, 10.295, 19.093], [3.614, 1.491, 22.324], [4.866, 1.49, 20.739], [7.395, 1.488, 20.938], [1.464, 6.632, 16.778], [4.867, 8.489, 20.737], [3.614, 8.493, 22.321], [3.616, 4.992, 22.326], [9.871, 1.516, 18.602], [8.674, 1.391, 17.0], [6.539, 5.314, 13.977], [1.03, 6.745, 21.218], [2.081, 10.172, 17.064], [5.761, 6.743, 19.134], [6.28, 6.739, 21.223], [7.394, 8.491, 20.936], [4.866, 4.99, 20.741], [10.118, 1.491, 20.738], [3.414, 9.263, 15.731], [10.163, 6.744, 22.691], [4.416, 7.553, 15.905], [6.394, 1.065, 14.015], [0.894, 3.292, 19.058], [2.144, 8.496, 20.93], [2.145, 1.494, 20.932], [3.63, 10.493, 18.351], [6.279, 3.237, 21.224], [1.846, 3.389, 17.214], [1.028, 10.245, 21.219], [8.506, 6.362, 18.95], [7.647, 10.182, 17.079], [10.158, 10.245, 22.693], [1.031, 3.244, 21.221], [2.469, 3.244, 22.75], [4.06, 1.808, 15.09], [0.888, 10.121, 19.057], [0.752, 8.674, 16.931], [8.831, 10.21, 18.813], [4.905, 10.24, 22.692], [8.867, 4.989, 22.321], [4.911, 3.24, 22.698], [4.913, 6.744, 22.697], [7.716, 10.24, 22.757], [2.145, 4.993, 20.934], [2.764, 5.164, 17.771], [9.8, 4.857, 18.692], [10.117, 4.99, 20.736], [5.051, 1.54, 18.559], [1.702, 10.915, 15.011], [5.762, 7.834, 14.397], [9.828, 1.414, 14.968], [-0.099, 4.916, 10.065], [6.905, 9.686, 14.102], [5.328, 5.816, 16.878], [0.733, 7.14, 10.757], [9.432, 8.241, 15.567], [9.558, 6.425, 11.227], [6.292, 3.271, 15.481], [0.665, 6.766, 18.905], [1.828, 8.526, 13.94], [10.654, 5.155, 13.505], [7.583, 2.586, 12.526]]}, "run_times": ["melt and quench of 2 cells with the learned potential PET-MAD, 64 runs (158 atoms): 2,682 to 5,552 s each on 4 vCPUs (AMD EPYC, Intel Xeon).", "r²SCAN relaxation, 128 runs (158 atoms): 75 to 1,528 s each on 16 vCPUs (AMD EPYC, Intel Xeon).", "HSE06 single point, 4 runs (158 atoms): 374 to 922 s each on 16 vCPUs (AMD EPYC, Intel Xeon)."]}